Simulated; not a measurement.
{"formula": "NaPmBr4", "space_group": "P2/m", "property": "relaxed structure and formation energy", "method": {"name": "r²SCAN+rVV10", "program": "our DFT code", "known_error": "On layered crystals in our tests, it missed measured formation enthalpies by 0.08 eV per atom and volumes by 1.9% on average. Its competing phases and elements may have used any of our builds. Put on one zero, their energies agreed within 0.13 meV per atom in nine of ten, but about one magnetic run in fifty ended in another state."}, "notes": ["A learned potential took the relaxation's first steps, and DFT finished it. No distortion of lower symmetry was looked for, except any that an order of spins or orbitals brings, so the crystal may be unstable against one.", "The hull is built from a list of measured and predicted phases of these elements, in the same method. Most of those were relaxed by a learned potential and then loosely by DFT, which in a few left the potential's cell as it was.", "The density takes Pm's mass number as 145.", "A label such as Br1 counts that element's sites, in the structure's order.", "The formation energy is relative to bcc Na, double hcp Pm and solid Br₂.", "Our list of phases has no other structure of this formula, so none was compared.", "Pm is calculated as trivalent, with its 4f electrons held in the core, so their moment and levels are left out. Its PAW file is pslibrary's, regenerated with an added f projector that was set by agreement with VASP.", "Holding 4f in the core leaves false steps in formation energy from one lanthanide to the next. The energy above the hull mostly cancels these steps. A frozen 4f shell overstates the lanthanides' contraction. In our r²SCAN tests against measured cells, insulators' volumes were typically 2% too large with Pr or Nd and 1 to 2% too small with Dy to Tm, against 0.5% too large with Y, La or Lu.", "Promethium has no stable isotope, so this crystal is radioactive.", "The gap in r²SCAN+rVV10 is usually too narrow, but the 4f levels that are left out, above all Pr's and Tb's, can really lie inside a wide gap, and make the real one narrower still."], "values": {"formation_energy_eV_per_atom": -1.988, "energy_above_hull_meV_per_atom": 60, "band_gap_eV": 3.5, "gap_is_direct": true, "least_direct_gap_eV": 3.5, "density_g_per_cm3": 4.13, "volume_Å3_per_atom": 32.64, "magnetic_order_without_4f_moments": "none", "dimensions_of_bonding": 2, "is_polar": false, "nearest_neighbours_Å": {"Pm–Br": 2.83, "Na–Br": 2.93}, "neighbours": {"Na": "6 Br (4 at 2.93 and 2 at 3.00 Å) [NaBr₆ octahedron, angles 85 to 95°]", "Pm": "6 Br (2 at 2.83 and 4 at 2.91 Å) [PmBr₆ octahedron, angles 85 to 95°]", "Br1": "2 Pm at 2.91 Å and 1 Na at 3.00 Å", "Br2": "1 Pm at 2.83 Å and 2 Na at 2.93 Å"}, "lowest_mixture_of_other_formulas": [{"formula": "PmBr3", "space_group": "Cmcm", "share_of_atoms": 0.667, "formation_energy_eV_per_atom": -2.172, "structure_is_by_analogy": true}, {"formula": "NaBr", "space_group": "Fm-3m", "share_of_atoms": 0.333, "formation_energy_eV_per_atom": -1.8, "structure_is_from": "the Materials Project"}], "energy_above_that_mixture_meV_per_atom": 60}, "structure": {"cell": {"a": 6.269, "b": 4.275, "c": 7.31, "beta": 91.72}, "sites": [["Na", "1a", 0, 0, 0], ["Pm", "1f", 0, 0.5, 0.5], ["Br", "2m", 0.2582, 0, 0.6611], ["Br", "2n", 0.2457, 0.5, 0.1817]], "relaxed_in": "r²SCAN+rVV10", "before_relaxation": {"source": "a calculated one from the Alexandria database", "space_group": "P2/m", "cell": {"a": 6.964, "b": 4.344, "c": 7.61, "beta": 94.36}, "sites": [["Na", "1a", 0, 0, 0], ["Pm", "1f", 0, 0.5, 0.5], ["Br", "2m", 0.2356, 0, 0.6609], ["Br", "2n", 0.2143, 0.5, 0.1967]]}}, "notes_on_the_results": {"notes": ["Through its 6 Br, Na shares edges with 2 Na and 4 Pm. Through its 6 Br, Pm shares edges with 4 Na and 2 Pm.", "The strongest bonds, judged by their lengths, form layers, and the shortest contact between those is Br–Br at 3.89 Å.", "No moments survive from a start with parallel spins.", "The band gap is direct, at Γ."]}, "run_times": {"relaxation_and_ground_state": ["The learned potential PET-OMat, first guess at the structure, which DFT may not use (6 atoms): 10 s on 4 vCPUs (AMD EPYC).", "Our DFT code, r²SCAN+rVV10 single point (6 atoms, 48 k-points, spin-polarised): 14 s on 4 vCPUs (Intel Xeon).", "Our DFT code, r²SCAN+rVV10 relaxation, 2 runs (6 atoms, 48 k-points): 12 s (2 steps) and 45 s (8 steps) on 4 vCPUs (Intel Xeon).", "Our DFT code, r²SCAN+rVV10 relaxation (6 atoms, 200 k-points, 2 steps): 8 s on 16 vCPUs (Intel Xeon).", "Our DFT code, r²SCAN+rVV10 single point with band energies, 2 runs (6 atoms, 48 k-points): 10 s (bands at 117 k-points) and 10 s (bands at 5 k-points) on 4 vCPUs (Intel Xeon).", "Together these used 8.9 vCPU-minutes."]}}